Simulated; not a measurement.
{"material": "amorphous Al₆₂Si₃₈ oxide", "family": "silicate glasses and oxynitrides", "design": {"base": "Al", "second": "Si", "second_percent": 38, "third": null, "third_percent": 0, "fourth": null, "fourth_percent": 0, "nitrogen": 0}, "nominal_atomic_percent": {"Al": 23.05, "O": 62.83, "Si": 14.13}, "method": "One cell of this glass, which learned potentials quenched from the melt and DFT then relaxed. One cell's values scatter about the glass's. Springs kept the hot anions from pairing. So fast a quench leaves more disorder than a real glass has, and the composition may really crystallise or unmix. VASP then calculated the cells in r²SCAN+rVV10 at one k-point, without spin. A cell counts as relaxed if no force is over 0.15 eV/Å. A learned potential proposes how the ions follow a strain or a field, and directions in which it slides are pinned. That can leave one cell's modulus a fifth too high. The moduli are Voigt's averages, an upper bound. Neighbours are counted within 1.32 times the cation's usual distance to its three nearest anions, and their means are over the cations. The mean bond length averages each kind of bond's median. The formation energy is from the elements' crystals and molecules, whose runs had their own cutoff and k-meshes, with no correction. The electrons' responses are plain r²SCAN's. The spectrum is of independent electrons on a finer mesh, with the empty bands raised by HSE06's shift. Tauc's line is fitted where α is 30,000 to 200,000 per cm, and no gap is given where it ends well below the cells' lowest transitions. The index is at 633 nm, from ε∞ in a finite field, with that spectrum's dispersion.", "check_against_measurements": {"summary": "Against measurements on dense films and bulk glasses of oxides and oxynitrides, this method's mean error, and its root-mean-square error in a change, were: density 1% low and 5% (45 cases); Young's modulus 18% low and 21% (29 cases); index 1% high and 3% (34 cases); dielectric constant κ 3% low and 37% (76 cases); Tauc gap 13% low and 23% (31 cases, and 1 with no value). Over amorphous materials of all sorts, they were 1% high and 2% for 50 bond lengths, and 1% high and 13% for 53 coordination numbers. No formation energy or thermal conductivity was compared.", "properties": {"density": {"bar": "met", "least_change_taken_as_resolved": "12%"}, "Young's modulus": {"bar": "missed, with an error in a change of 21% (23% among films), against a bar of 11% and 64% for predicting no change", "least_change_taken_as_resolved": "26%"}, "refractive index": {"bar": "missed, with an error in a change of 4.1% among films, against a bar of 3.5% and 19% for predicting no change", "least_change_taken_as_resolved": "7%"}, "dielectric constant κ": {"bar": "missed, with an error in a change of 37% (45% among films), against a bar of 15% and 90% for predicting no change", "least_change_taken_as_resolved": "45%"}, "Tauc gap": {"bar": "missed, with an error in a change of 23%, against a bar of 9% and 39% for predicting no change", "least_change_taken_as_resolved": "26%"}, "mean bond length": {"bar": "missed, with an error in a change of 2.7% among films, against a bar of 2% and 22% for predicting no change", "least_change_taken_as_resolved": "4%"}, "mean coordination number": {"bar": "missed, with an error in a change of 13% (15% among films), against a bar of 10% and 69% for predicting no change", "least_change_taken_as_resolved": "17%"}}}, "atoms_in_the_cell": {"Al": 24, "O": 64, "Si": 14}, "density_g_per_cm3": 2.59, "youngs_modulus_gpa": 73.621, "mean_coordination": 4.105, "mean_bond_length_angstrom": 1.731, "formation_energy_ev_per_atom": -3.059, "bulk_modulus_gpa": 52.279, "shear_modulus_gpa": 29.092, "failures": [], "structure_from_the_learned_potential": {"cubic_cell_side_angstrom": 10.999, "positions_angstrom": {"Al": [[2.066, 8.847, 3.44], [4.263, 10.888, 3.349], [0.903, 0.355, 10.91], [0.763, 3.579, 8.842], [10.312, 7.393, 3.346], [6.09, 2.254, 2.485], [6.187, 9.343, 1.233], [6.023, 6.089, 1.529], [8.302, 9.361, 6.789], [7.483, 8.61, 3.995], [7.765, 3.073, 6.074], [4.062, 7.846, 2.042], [3.118, 1.369, 9.316], [9.225, 9.686, 1.311], [2.303, 10.585, 7.889], [6.761, 4.65, 4.154], [4.034, 4.821, 3.369], [0.699, 8.326, 0.724], [4.894, 4.808, 6.485], [9.027, 7.094, 6.088], [0.343, 9.374, 5.763], [9.802, 4.04, 3.653], [10.245, 3.441, 0.452], [0.424, 5.101, 6.721]], "O": [[2.791, 7.298, 8.53], [9.915, 8.641, 6.337], [0.227, 10.999, 5.12], [0.811, 1.376, 2.953], [6.539, 10.615, 8.767], [7.048, 1.513, 5.997], [8.894, 2.938, 7.352], [3.427, 7.873, 3.908], [4.38, 1.73, 10.442], [2.842, 1.374, 7.509], [8.917, 10.089, 8.209], [2.35, 4.551, 3.376], [5.595, 7.71, 1.038], [1.476, 5.814, 5.534], [0.154, 3.733, 4.72], [10.792, 5.661, 3.321], [2.238, 1.839, 5.072], [2.159, 2.992, 9.738], [7.053, 5.761, 2.896], [1.09, 3.323, 7.116], [6.837, 2.722, 1.039], [4.523, 1.314, 2.222], [2.8, 5.444, 10.425], [5.148, 8.356, 8.898], [8.847, 7.478, 4.281], [2.401, 0.712, 0.757], [4.566, 5.755, 4.923], [8.591, 1.216, 9.553], [4.262, 7.957, 6.436], [3.824, 10.593, 8.827], [6.271, 5.135, 0.153], [0.933, 5.362, 8.515], [9.554, 0.094, 2.326], [6.496, 4.343, 5.943], [2.494, 10.573, 3.748], [1.712, 9.497, 6.781], [4.716, 9.545, 2.372], [7.569, 7.785, 6.694], [8.82, 4.397, 0.513], [3.655, 3.62, 6.423], [0.909, 7.305, 10.375], [4.871, 5.846, 7.835], [5.342, 10.125, 10.949], [8.297, 3.748, 4.449], [9.829, 5.652, 6.478], [6.973, 1.096, 3.405], [7.623, 10.068, 5.162], [0.066, 9.916, 0.358], [10.21, 3.215, 9.534], [10.794, 1.626, 0.531], [7.645, 9.189, 2.297], [8.176, 9.944, 10.871], [0.775, 4.27, 0.503], [5.411, 3.654, 3.423], [7.482, 3.513, 9.504], [10.222, 8.123, 1.767], [1.487, 0.397, 9.272], [3.242, 3.293, 1.139], [5.12, 0.026, 4.828], [0.576, 8.397, 4.195], [5.939, 7.922, 4.288], [9.873, 2.921, 2.309], [4.314, 6.043, 2.175], [2.212, 8.314, 1.748]], "Si": [[2.296, 4.052, 0.074], [1.362, 0.73, 4.303], [3.655, 1.702, 0.87], [7.322, 3.946, 0.084], [2.471, 2.578, 6.484], [8.728, 2.689, 8.913], [10.426, 1.385, 2.135], [4.603, 7.441, 4.964], [5.212, 9.91, 9.385], [8.058, 10.69, 9.41], [6.685, 0.458, 4.865], [4.327, 7.34, 7.957], [1.856, 6.407, 9.48], [1.093, 4.969, 4.22]]}}, "structure_relaxed_by_dft": {"cubic_cell_side_angstrom": 10.98, "positions_angstrom": {"Al": [[2.055, 8.825, 3.438], [4.249, 10.871, 3.35], [0.889, 0.355, 10.872], [0.769, 3.571, 8.829], [10.281, 7.376, 3.342], [6.078, 2.241, 2.483], [6.175, 9.335, 1.239], [6.011, 6.075, 1.513], [8.277, 9.339, 6.781], [7.47, 8.597, 3.988], [7.762, 3.07, 6.067], [4.059, 7.832, 2.041], [3.11, 1.362, 9.312], [9.206, 9.668, 1.31], [2.304, 10.573, 7.86], [6.76, 4.64, 4.143], [4.034, 4.81, 3.369], [0.687, 8.311, 0.722], [4.897, 4.802, 6.48], [8.993, 7.071, 6.09], [0.329, 9.364, 5.75], [9.79, 4.029, 3.649], [10.226, 3.44, 0.451], [0.423, 5.091, 6.713]], "O": [[2.794, 7.3, 8.521], [9.888, 8.62, 6.326], [0.208, 0.012, 5.106], [0.82, 1.385, 2.934], [6.522, 10.627, 8.762], [7.029, 1.515, 6.009], [8.91, 2.914, 7.33], [3.413, 7.856, 3.906], [4.394, 1.736, 10.414], [2.848, 1.377, 7.5], [8.895, 10.06, 8.201], [2.352, 4.54, 3.364], [5.596, 7.7, 1.033], [1.477, 5.805, 5.528], [0.16, 3.715, 4.712], [10.772, 5.649, 3.316], [2.242, 1.835, 5.057], [2.162, 2.986, 9.728], [7.047, 5.742, 2.876], [1.097, 3.319, 7.102], [6.811, 2.694, 1.023], [4.512, 1.306, 2.224], [2.801, 5.443, 10.408], [5.156, 8.351, 8.896], [8.82, 7.455, 4.279], [2.399, 0.721, 0.718], [4.567, 5.744, 4.916], [8.601, 1.213, 9.548], [4.27, 7.948, 6.433], [3.809, 10.573, 8.819], [6.229, 5.106, 0.141], [0.943, 5.35, 8.498], [9.542, 0.091, 2.329], [6.495, 4.338, 5.932], [2.483, 10.551, 3.736], [1.719, 9.486, 6.74], [4.707, 9.528, 2.378], [7.536, 7.768, 6.689], [8.788, 4.378, 0.498], [3.658, 3.618, 6.393], [0.894, 7.3, 10.349], [4.87, 5.834, 7.835], [5.325, 10.125, 10.945], [8.286, 3.732, 4.442], [9.807, 5.63, 6.463], [6.96, 1.09, 3.41], [7.602, 10.048, 5.163], [0.053, 9.902, 0.362], [10.199, 3.216, 9.523], [10.776, 1.627, 0.52], [7.631, 9.182, 2.301], [8.151, 9.926, 10.86], [0.778, 4.262, 0.516], [5.407, 3.644, 3.42], [7.46, 3.493, 9.465], [10.19, 8.101, 1.76], [1.468, 0.391, 9.236], [3.258, 3.292, 1.142], [5.098, 0.032, 4.835], [0.555, 8.386, 4.182], [5.927, 7.914, 4.27], [9.849, 2.921, 2.299], [4.31, 6.033, 2.176], [2.2, 8.294, 1.744]], "Si": [[2.301, 4.051, 0.085], [1.358, 0.731, 4.288], [3.665, 1.701, 0.862], [7.29, 3.924, 0.067], [2.477, 2.575, 6.469], [8.727, 2.681, 8.893], [10.409, 1.386, 2.125], [4.596, 7.43, 4.958], [5.202, 9.906, 9.379], [8.044, 10.676, 9.402], [6.667, 0.459, 4.875], [4.335, 7.332, 7.954], [1.853, 6.404, 9.461], [1.096, 4.956, 4.213]]}}, "run_times": ["melt and quench on the learned potential PET-MAD-S 1.6, 3 runs (97 atoms): 4,345 to 4,483 s each on 4 vCPUs (Intel Xeon).", "r²SCAN+rVV10 relaxation in VASP, 6 runs (97 to 102 atoms): 264 to 359 s each on 16 vCPUs (AMD EPYC, Intel Xeon).", "r²SCAN response to a field in VASP, 4 runs (97 to 102 atoms): 724 to 1,826 s each on 16 vCPUs (AMD EPYC, Intel Xeon).", "r²SCAN response to a field in VASP (again, by damped steps, as the Born charges had missed their sum rule) (97 atoms): 860 s on 16 vCPUs (AMD EPYC).", "r²SCAN+rVV10 force constants in VASP, 4 runs (97 to 102 atoms): 426 to 778 s each on 16 vCPUs (AMD EPYC).", "r²SCAN+rVV10 elastic constants in VASP, 6 runs (97 to 102 atoms): 532 to 1,011 s each on 16 vCPUs (AMD EPYC, Intel Xeon).", "HSE06 levels in VASP, 4 runs (97 to 102 atoms): 115 to 125 s each on 16 vCPUs (AMD EPYC, Intel Xeon).", "r²SCAN optical spectrum in VASP, 4 runs (97 to 102 atoms): 314 to 638 s each on 16 vCPUs (AMD EPYC, Intel Xeon).", "melt and quench on the learned potential PET-MAD-S 1.6 (with VASP's single points, to correct its pressure), 3 runs (102 atoms): 2,758 to 7,194 s each on 4 vCPUs (AMD EPYC, Intel Xeon)."]}